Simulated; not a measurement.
{"formula": "CaAl2Te4", "space_group": "P4/nbm", "property": "orbital make-up of the electronic states", "method": {"name": "r²SCAN+rVV10, with Löwdin's projections of the states", "program": "our DFT code", "known_error": "In our tests on 61 crystals, our DFT code and VASP agreed within 0.05 eV on a centre and 1 point on a share nine times in ten, but another choice of orbitals often changes a share by 10 to 60% of itself, and typically moves a centre by 0.1 eV, or by 0.3 for an early metal's d and 0.7 for a metal's p."}, "notes": ["Our DFT code projects the states on free atoms' orbitals, made orthogonal by Löwdin's method, and our own script averages over energy, so counts and shares are approximate.", "A shell's centre is the mean energy of the middle 80% of its filled states, over all its element's atoms, and its marks are the means around their 10% and 90% points. Its count includes its share of the bonds, so a formally empty shell has one too.", "Energies are from the valence-band top, and states are counted down to −17 eV. A shell may have gaps between its marks, so its centre is a mean and needn't be a level. Weight in a distant band can pull a mark far out, and the centre too.", "The shares of the highest filled and the lowest empty state are means over any states that are degenerate with them. Those within 0.3 eV can differ, since a flatter band nearby can outweigh that state.", "The empty d shell of Ca is projected on for the shares, and not for the counts.", "The d shell of Ca is wide enough to take in part of the neighbours' states, so its weight in the filled states can be too high.", "These states are calculated without spin–orbit coupling, which would split Te 5p.", "The remaining notes are on the crystal's structure and ground state.", "The gap in r²SCAN+rVV10 is typically 20 to 30% too narrow, by our tests.", "With spin–orbit coupling a gap in r²SCAN+rVV10 is usually too narrow, so it needn't be nearer the real one than the gap without."], "caution": "Some of these results are doubtful; see the notes after them.", "values": {"filled_shells": {"Al 3p": {"electrons_per_atom": 1.8, "centre_eV": null, "lower_mark_eV": null, "upper_mark_eV": -1.3}, "Te 5s": {"electrons_per_atom": 1.7, "centre_eV": -10.54, "lower_mark_eV": -11.6, "upper_mark_eV": -6.2}, "Te 5p": {"electrons_per_atom": 4.6, "centre_eV": -2.05, "lower_mark_eV": -4.6, "upper_mark_eV": -0.6}}, "shares_within_0.3_eV_of_the_valence_band_top_percent": {"Te 5p": 91, "Ca 3d": 3, "Al 3p": 3, "Te 5s": 1, "the rest": 2}, "shares_within_0.3_eV_of_the_conduction_band_bottom_percent": {"Te 5p": 24, "Ca 3d": 15, "Al 3p": 4, "Te 5s": 3, "the rest": 54}, "shares_of_the_highest_filled_state_percent": {"Te 5p": 94, "Ca 3d": 3, "Te 5s": 1, "Al 3p": 1, "the rest": 1}, "shares_of_the_lowest_empty_state_percent": {"Te 5p": 25, "Ca 3d": 11, "Te 5s": 2, "the rest": 63}}, "structure": {"origin_choice": 2, "cell": {"a": 8.08, "c": 6.703}, "sites": [["Ca", "2a", 0.25, 0.25, 0], ["Al", "2c", 0.75, 0.25, 0], ["Al", "2d", 0.75, 0.25, 0.5], ["Te", "8m", 0.0725, 0.9275, 0.2474]], "relaxed_in": "r²SCAN+rVV10", "starting_structure": "a calculated one, made by putting other elements into a structure from the Materials Project or the Crystallography Open Database and relaxing it with the learned potential PET-OMat"}, "ground_state": {"method": "r²SCAN+rVV10", "program": "our DFT code", "energy_above_hull_meV_per_atom": 7, "magnetic_order": "none"}, "notes_on_the_results": {"notes": ["Part of Al 3p lies far down, among the s bands, which pull its lower mark down to −10.9 eV, and can pull its centre too, which comes out at −4.97 eV, so neither is given as a value.", "The rest of the states lies in shells that aren't named, such as most elements' outer s, or in no orbital, as between the atoms. At the conduction-band bottom it is so large that the named shells are a poor description. Most metals' empty p shells aren't projected on, so their neighbours' counts and shares take in part of that weight."]}, "run_times": {"this_property": ["Our DFT code, r²SCAN+rVV10 single point with density of states, 2 runs (14 atoms, 36 k-points, 441-point k-mesh for the density of states): 20 s each on 16 vCPUs (AMD EPYC).", "Of these, the runs added for the analysis of the shells (methods run: r²SCAN+rVV10) used 5.3 vCPU-minutes.", "Of these, the runs added for the analysis of the band edges (methods run: r²SCAN+rVV10) used 5.3 vCPU-minutes.", "A calculation may also rest on runs that weren't added for it."]}}